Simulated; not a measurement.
{"formula": "AuScS2", "space_group": "P2/c", "property": "Mössbauer parameters", "of": {"nucleus": "197Au"}, "method": {"name": "r²SCAN", "program": "dft", "known_error": "Those of linear gold(I) were 11 to 38% too small, and those of square-planar gold(III) up to 1.9 mm/s off, most of all where the measured one is near zero."}, "notes": ["Spin–orbit coupling is left out, which can move the gradients at and beside Au. In our tests it moved some heavy elements' by next to nothing, and Bi's in Bi₂Se₃ by over half.", "The remaining notes are on the crystal's structure and ground state.", "The gap in r²SCAN is typically 20 to 30% too narrow, by our tests."], "values": {"sites": {"Au": {"isomer_shift_mm_per_s": null, "quadrupole_splitting_mm_per_s": -4.47, "Vzz_1e21_V_per_m2": -42.2, "asymmetry": 0.05, "Vzz_axis": "towards a neighbouring S"}}}, "structure": {"cell": {"a": 7.023, "b": 3.821, "c": 6.576, "beta": 100.47}, "sites": [["Au", "2a", 0, 0, 0], ["Sc", "2f", 0.5, 0.2351, 0.25], ["S", "4g", 0.3027, 0.2557, 0.5443]], "relaxed_in": "r²SCAN", "starting_structure": "a calculated one from the Alexandria database"}, "ground_state": {"method": "r²SCAN", "program": "dft", "energy_above_hull_meV_per_atom": 47, "magnetic_order": "none"}, "notes_on_the_results": {"notes": ["The parameters are for atoms at rest. Velocities are for the γ ray of 77.3 keV. The splitting has the sign of eQVzz, for the ground level's tabulated quadrupole moment Q of +547 mb (Stone, IAEA, INDC(NDS)-0833, 2021).", "At Au the isomer shift comes out as +0.88 mm/s.", "By Löwdin's projections in the DFT code, Au's d orbitals hold 9.70 electrons, and dxy + dx²−y² − (dxz + dyz)/2 − dz² is +0.23, with z along the axis of Vzz. These counts move charge from anions to cations, so they compare only between sites with like neighbours, and to about 0.03 electron. A positive imbalance makes Vzz more positive, but uneven p orbitals, which aren't counted, often outweigh it.", "The isomer shift is against a source in Pt, from the density at the nucleus by a straight line that is fitted to the measured shifts of 12 sites. It misses those by nearly a fifth of their range, so the shift isn't given as a value."]}, "run_times": {"this_property": ["r²SCAN single point with electric field gradients (8 atoms, 210 k-points): 28 s on 4 vCPUs (Intel Xeon).", "r²SCAN single point (8 atoms, 210 k-points): 35 s on 4 vCPUs (Intel Xeon).", "Together these used 4.2 vCPU-minutes."]}}